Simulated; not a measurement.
{"formula": "HfIn", "space_group": "P4/mmm", "property": "plasma frequency and Fermi velocity", "method": {"name": "r²SCAN", "program": "The DFT code and BoltzTraP2 26.3.1", "known_error": "In our tests on 28 metals, its plasma frequencies missed the measured ones by 13% in the median and were mostly too high, most of all in the magnets Fe and FeSn, at 1.7 and 2.6 times the measured."}, "notes": ["BoltzTraP2 interpolated the bands from 396 irreducible k-points. The sums over the Fermi surface are at 300 K, without spin–orbit coupling. The plasma frequency is Drude's, unscreened. All electrons are taken to have one mean free path λ, which isn't calculated. Correlations that make electrons heavier are left out."], "caution": "The crystal's structure or ground state is in some doubt; see the notes after the results.", "structure": {"cell": {"a": 3.1, "c": 4.442}, "sites": [["Hf", "1a", 0, 0, 0], ["In", "1d", 0.5, 0.5, 0.5]], "relaxed_in": "r²SCAN", "starting_structure": "a calculated one, made by putting other elements into a structure from the Materials Project or the Crystallography Open Database and relaxing it with the learned potential PET-OMat"}, "values": {"plasma_frequency_eV": 5.46, "rms_fermi_velocity_1e5_m_per_s": 6.78, "resistivity_times_mean_free_path_1e-16_ohm_m2": 11.5, "lowest_plasma_frequency_eV": 4.51, "highest_plasma_frequency_eV": 5.87, "resistivity_times_mean_free_path_along_best_axis_1e-16_ohm_m2": 10.2, "resistivity_times_mean_free_path_along_worst_axis_1e-16_ohm_m2": 15.7}, "ground_state": {"method": "r²SCAN", "program": "dft", "energy_above_hull_meV_per_atom": 0, "magnetic_order": "none"}, "notes_on_the_results": {"notes": ["The plasma frequency is 5.87 eV in the ab plane and 4.51 along c, with a root mean square of 5.46. On their own k-mesh, these sums have 0.53 states per eV and atom at the Fermi level.", "The resistivity times λ is 10.2 × 10⁻¹⁶ Ω m² in the ab plane and 15.7 along c, with a harmonic mean of 11.5.", "The remaining notes are on the crystal's structure and ground state.", "Learned potentials relaxed some other structures of this formula and put them higher, and DFT didn't calculate them, so one may still be lower."]}, "run_times": {"this_property": ["r²SCAN single point with band energies, 3 runs (2 atoms, 972 k-points): from 6 s (bands at 168 k-points) to 10 s (bands at 320 k-points) on 4 vCPUs (AMD EPYC), summing to 24 s.", "BoltzTraP2, band interpolation and Boltzmann transport, 2 runs (2 atoms, 2 bands): 8 s (168 irreducible k-points) and 12 s (396 irreducible k-points) on 4 vCPUs (Intel Xeon).", "Together these used 2.9 vCPU-minutes."]}}